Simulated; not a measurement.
{"formula": "CoBO3", "space_group": "R-3c", "property": "point defect", "of": {"defect": "interstitial H"}, "method": {"name": "HSE06 supercell at one k-point, with the atoms held where r²SCAN left them after a search in PBEsol, and corrected for its size", "program": "VASP 6.6.1, with our DFT code for the band gap and the permittivities, and pydefect 0.10.1 for the correction"}, "notes": ["Charges from +1 to −1 were calculated, in a supercell of 110 atoms whose images lie 9.5 Å apart. There, at one mean-value k-point, away from Γ, VASP relaxed eight defect structures with PBEsol, and then, with r²SCAN, the best at each charge that the defect held. A relaxation stops, often at its first step in the second functional, once it is predicted to gain under 4 meV more in the first or 8 meV in the second, and that gain is counted. One that runs out of steps may have up to 50 meV left. The size correction (after Kumagai and Oba) uses a static permittivity of 8.8.", "This method has missed carriers that trap themselves on low-spin Co in its oxides, so it may miss one on Co here, and a level near a band edge may in truth be deeper.", "Only its likeliest places were calculated, so a lower one may have been missed. Only the nearest neighbours are listed, so longer bonds may be left out. The host's Co may turn high-spin beside a defect, which wasn't sought, so lower states may have been missed.", "HSE06 may make the gap of a non-magnetic compound of Co far too wide, as it does pyrite's by over 1 eV, so levels may lie nearer one edge or both than is given.", "The remaining notes are on the crystal's structure and ground state.", "The gap in r²SCAN is typically 20 to 30% too narrow, by our tests."], "caution": "Some of these results are doubtful; see the notes after them.", "values": {"host_band_gap_eV": 3.27, "stable_charges": null, "transition_levels": [{"charges": "+1/0", "above_valence_band_eV": null, "below_conduction_band_eV": null}]}, "structure": {"cell": {"a": 4.448, "c": 13.652}, "sites": [["Co", "6b", 0, 0, 0], ["B", "6a", 0, 0, 0.25], ["O", "18e", 0.3086, 0, 0.25]], "relaxed_in": "r²SCAN", "starting_structure": "a calculated one from the Open Quantum Materials Database"}, "ground_state": {"method": "r²SCAN", "program": "our DFT code", "energy_above_hull_meV_per_atom": 42, "magnetic_order": "none"}, "notes_on_the_results": {"notes": ["VASP then ran HSE06 on two of the defect's structures and on the perfect cell, with the atoms held. Those are the states that were stable in r²SCAN or might become so, and the hybrid hasn't tested any other charge. The valence-band top is the perfect cell's highest level, moved by r²SCAN's step from its k-point to the true top, and the gap of 3.3 eV is HSE06's by our DFT code.", "The study in r²SCAN has these doubts. At a charge of 0 no state was found that holds the electron tightly, but it may well trap itself on Co, so that charge's energy and levels aren't settled. The hybrid ran only on its structures, so a level beside a charge of 0 isn't settled here either.", "As the Fermi level rises through the gap, the defect's charge seems to go from +1 to 0. (+1/0) isn't settled, and came out 2.43 eV above the valence-band top and 0.84 eV below the conduction-band bottom. No negative state was found to be stable in the gap.", "Counting from the valence-band top, the study from r²SCAN's energies, in the same gap, has (+1/0) at 2.95 eV. Not all of that study's levels are settled.", "At a charge of +1, it has 2 O at 1.12 to 1.31 Å. At a charge of 0, with one unpaired electron and 75% of the atoms' spin on one Co, it has 2 O at 1.12 to 1.31 Å.", "At a charge of 0, HSE06 leaves a force of 2.0 eV/Å, net of any in the perfect cell, on an atom, so that state might gain up to some tenths of an eV by relaxing."], "on_the_method": {"known_error": "This sort of defect wasn't checked systematically, but donors' levels deeper than 0.1 eV were 0.3 eV from measured ones on average, and anion vacancies' 0.5 eV."}}, "run_times": {"this_property": ["Our DFT code, r²SCAN single point (10 atoms, 100 k-points): 5 s on 4 vCPUs (Intel Xeon).", "Our DFT code, HSE06 single point with band energies (10 atoms, 200 k-points, bands at 2 k-points): 50 s on 16 vCPUs (Intel Xeon).", "Our DFT code, r²SCAN single point with band energies (10 atoms, 245 k-points, bands at 4 k-points): 5 s on 4 vCPUs (Intel Xeon).", "Our DFT code, r²SCAN DFPT Γ-point phonons, permittivity and Born charges with their ground state (10 atoms, 320 k-points, further k-points of its own for the field's response): 26 s on 16 vCPUs (Intel Xeon).", "pydefect, finite-size charge corrections, 12 runs: 2 to 4 s each on 4 vCPUs, summing to 36 s.", "Its runs, timed or not, include those on the perfect crystal, and the semilocal search for the defect's structures."]}}